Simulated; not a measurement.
{"formula": "K2MgVBr6", "space_group": "P2_1/c", "property": "relaxed structure and formation energy", "method": {"name": "r²SCAN+U+rVV10 (U = 1 eV on V)", "program": "dft", "known_error": "On oxides and halides with a U in our tests, it missed measured formation enthalpies by 0.03 eV per atom and volumes by 2% on average. Its competing phases and elements may have used any of our builds. Put on one zero, their energies agreed within 0.13 meV per atom in nine of ten, but about one magnetic run in fifty ended in another state."}, "notes": ["A learned potential took the relaxation's first steps, and DFT finished it. No distortion of lower symmetry was looked for, except any that an order of spins or orbitals brings, so the crystal may be unstable against one.", "The hull is built from a list of measured and predicted phases of these elements, in the same method. Most of those were relaxed by a learned potential and then loosely by DFT, which in a few left the potential's cell as it was.", "The energies of the metals with a U, and of O₂, F₂ and Cl₂, each have a shift that is fitted to measured formation enthalpies.", "A label such as Br1 counts that element's sites, in the structure's order.", "The formation energy is relative to bcc K, hcp Mg, V's fitted energy and solid Br₂.", "Our list of phases has no other structure of this formula, so none was compared.", "In our tests on five chlorides and bromides, the gap in r²SCAN with a U was up to 1.5 eV too narrow.", "r²SCAN+U+rVV10 can choose the wrong magnetic order, or give one to a crystal that really has none."], "caution": "Some of these results are doubtful; see the notes after them.", "values": {"formation_energy_eV_per_atom": -1.65, "energy_above_hull_meV_per_atom": 34, "band_gap_eV": 2.69, "gap_is_direct": true, "least_direct_gap_eV": 2.69, "density_g_per_cm3": 3.77, "volume_Å3_per_atom": 27.89, "magnetic_order": "ferromagnetic", "kind_of_order_is_decided_in_this_method": false, "net_moment_μB_per_formula_unit": 3.0, "dimensions_of_bonding": 3, "is_polar": false, "nearest_neighbours_Å": {"V–Br": 2.66, "Mg–Br": 2.67, "K–Br": 3.23}, "neighbours": {"K": "8 Br at 3.23 to 3.54 Å [1 more Br at 4.06 Å]", "Mg": "6 Br (2 at 2.67, 2 at 2.68 and 2 at 2.69 Å) [MgBr₆ octahedron]", "V": "6 Br (2 at 2.66 and 4 at 2.67 Å) [VBr₆ octahedron]", "Br1": "1 V at 2.66 Å, 1 Mg at 2.67 Å and 2 K at 3.23 and 3.24 Å", "Br2": "1 V at 2.67 Å, 1 Mg at 2.69 Å and 3 K (1 at 3.23, 1 at 3.43 and 1 at 3.54 Å)", "Br3": "1 V at 2.67 Å, 1 Mg at 2.68 Å and 3 K (1 at 3.23, 1 at 3.43 and 1 at 3.53 Å)"}, "lowest_mixture_of_other_formulas": [{"formula": "KMgBr3", "space_group": "Pnma", "share_of_atoms": 0.5, "formation_energy_eV_per_atom": -1.839, "structure_is_from": "Alexandria"}, {"formula": "KVBr3", "space_group": "Pnma", "share_of_atoms": 0.5, "formation_energy_eV_per_atom": -1.528, "structure_is_by_analogy": true}], "energy_above_that_mixture_meV_per_atom": 34}, "structure": {"cell": {"a": 7.2, "b": 7.457, "c": 12.631, "beta": 124.66}, "sites": [["K", "4e", 0.274, 0.0714, 0.7502], ["Mg", "2a", 0, 0, 0], ["V", "2d", 0.5, 0, 0.5], ["Br", "4e", 0.1687, 0.0061, 0.2505], ["Br", "4e", 0.2371, 0.6991, 0.0395], ["Br", "4e", 0.3434, 0.2004, 0.0395]], "relaxed_in": "r²SCAN+U+rVV10 (U = 1 eV on V)", "before_relaxation": {"source": "a calculated one from the Alexandria database", "space_group": "P2_1/c", "cell": {"a": 7.351, "b": 7.521, "c": 12.835, "beta": 124.84}, "sites": [["K", "4e", 0.2687, 0.0623, 0.7504], ["Mg", "2a", 0, 0, 0], ["V", "2d", 0.5, 0, 0.5], ["Br", "4e", 0.1773, 0.006, 0.2522], ["Br", "4e", 0.2425, 0.7021, 0.0371], ["Br", "4e", 0.3363, 0.2066, 0.0368]]}}, "notes_on_the_results": {"notes": ["Through its 6 Br, Mg shares corners with 6 V. Through its 6 Br, V shares corners with 6 Mg. That count leaves out K.", "The magnetic order is undecided, since the lowest states are too close to rank with confidence. The spins lie 7.2 Å or more apart and hardly couple, so they would be paramagnetic at all but the lowest temperatures.", "The gap depends on the order: in r²SCAN+U+rVV10 and on the same k-points, another state, with opposed spins and no net moment, has a gap that is 0.14 eV wider.", "Occupations of the d shells' natural orbitals, out of 1 for each spin, with U = 1 eV on V: V, majority 0.99 × 3, 0.16, 0.15 and minority 0.12 × 2, 0.03 × 3.", "The band gap is direct, at Γ. Both edges of the gap belong to the majority spin."]}, "run_times": {"relaxation_and_ground_state": ["The learned potential PET-OMat, first guess at the structure, which DFT may not use (20 atoms): 10 s on 4 vCPUs (AMD EPYC).", "r²SCAN+U+rVV10 single point, 16 runs (spin-polarised): from 7 s (20 atoms, 24 k-points, light settings) to 90 s (40 atoms, 36 k-points) on 16 vCPUs (Intel Xeon), summing to 6.8 min.", "r²SCAN+U+rVV10 single point (20 atoms, 24 k-points, light settings): 33 s on 4 vCPUs (Intel Xeon).", "r²SCAN+U+rVV10 relaxation (20 atoms, 24 k-points, spin-polarised, 5 steps): 25 s on 16 vCPUs (Intel Xeon).", "r²SCAN+U+rVV10 single point with band energies, 2 runs (20 atoms, 72 k-points, spin-polarised): 31 s (bands at 10 k-points) and 69 s (bands at 53 k-points) on 16 vCPUs (Intel Xeon).", "Together these used 2.4 vCPU-hours."]}}